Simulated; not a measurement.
{"formula": "NaAl11O17", "space_group": "P6_3/mmc", "property": "relaxed structure and ground state", "method": {"name": "BLYP", "program": "dft", "in_general": "The crystal is relaxed with density functional theory in a plane-wave PAW code, using BLYP, a GGA functional, with spin. DFT starts from a learned potential's guess (PET-MAD or PET-OMat) where that lies near the starting structure, and from the starting structure too where the guess goes far. A few collinear magnetic orders are tried wherever a moment survives, and the relaxation keeps the starting symmetry unless such an order lowers it. All this is at 0 K, for perfectly ordered crystals, without zero-point energy, spin–orbit coupling, a Hubbard U or long-range dispersion forces.", "caveats": ["Real β-alumina has extra Na and O, disordered in its conducting planes. This is the ideal NaAl₁₁O₁₇."]}, "values": {"volume_Å3_per_atom": 11.05, "density_g_per_cm3": 3.07, "formation_energy_eV_per_atom": -3.149, "band_gap_eV": 4.57, "least_direct_gap_eV": 4.57, "magnetic_order": "none"}, "structure": {"cell": {"a": 5.682, "c": 22.914}, "sites": [["Na", "2c", "1/3", "2/3", 0.25], ["Al", "2a", 0, 0, 0], ["Al", "4f", "1/3", "2/3", 0.5243], ["Al", "4f", "1/3", "2/3", 0.6758], ["Al", "12k", 0.1678, 0.3356, 0.1072], ["O", "2d", "1/3", "2/3", 0.75], ["O", "4e", 0, 0, 0.1406], ["O", "4f", "1/3", "2/3", 0.056], ["O", "12k", 0.1578, 0.3156, 0.5496], ["O", "12k", 0.4969, 0.9938, 0.1463]], "relaxed_in": "BLYP", "starting_structure": "a calculated one from the Materials Project", "before_relaxation": {"space_group": "P6_3/mmc", "cell": {"a": 5.591, "c": 22.546}, "sites": [["Na", "2c", "1/3", "2/3", 0.25], ["Al", "2a", 0, 0, 0], ["Al", "4f", "1/3", "2/3", 0.525], ["Al", "4f", "1/3", "2/3", 0.6754], ["Al", "12k", 0.1675, 0.335, 0.1068], ["O", "2d", "1/3", "2/3", 0.75], ["O", "4e", 0, 0, 0.1415], ["O", "4f", "1/3", "2/3", 0.0554], ["O", "12k", 0.1571, 0.3142, 0.5499], ["O", "12k", 0.4968, 0.9936, 0.1459]]}}, "notes_on_the_results": {"notes": ["Relaxed NaAl₁₁O₁₇: space group P6_3/mmc, 58 atoms in the primitive cell, 11.05 Å³ per atom, 3.07 g/cm³", "Neighbours: Na has 9 O (6 at 2.87 and 3 at 3.28 Å). Al1 and Al4 have 6 O at 1.82 to 2.08 Å [AlO₆ octahedron, uneven bonds, angles 81 to 102°]. Al2 has 4 O (3 at 1.82 and 1 at 1.84 Å) [AlO₄ tetrahedron]. Al3 has 4 O (1 at 1.70 and 3 at 1.80 Å) [AlO₄ tetrahedron]. O1 has 2 Al at 1.70 Å (180° apart) and 3 Na at 3.28 Å. O2 has 3 Al at 1.82 Å. O3 and O4 have 4 Al at 1.82 to 2.08 Å. O5 has 3 Al (1 at 1.80 and 2 at 1.85 Å) and 1 Na at 2.87 Å. The shortest Al–Al distance is 2.82 Å and Na–Al 3.66 Å.", "Formation energy: −3.149 eV per atom, from bcc Na (space group Im-3m), fcc Al (space group Fm-3m) and O₂ molecules.", "Magnetism: no moments survive from a start with parallel spins.", "Band gap (BLYP): 4.57 eV, direct, at Γ."]}, "run_times": {"this_calculation": ["The learned potential PET-MAD, first guess at the structure, which DFT may not use (58 atoms): 25 s on 4 vCPUs (AMD EPYC).", "BLYP single point (58 atoms, 16 k-points, spin-polarised): 31 s on 4 vCPUs (Intel Xeon).", "BLYP relaxation, 2 runs (58 atoms): 8 s (16 k-points, 7 steps) and 9 s (98 k-points, 2 steps) on 16 vCPUs (AMD EPYC).", "BLYP single point with band energies, 2 runs (58 atoms, 16 k-points): 8 s (bands at 11 k-points) and 16 s (bands at 24 k-points) on 16 vCPUs.", "Together these used 15 vCPU-minutes."]}}